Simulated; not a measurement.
{"formula": "BaSr2Eu2Cl10", "space_group": "I4/mmm", "property": "magnetic ground state among collinear orders", "method": {"name": "r²SCAN+rVV10", "program": "dft", "known_error": "On compounds whose moments are Eu's in our tests, it told rightly whether a magnet has a net moment or is an antiferromagnet in 40 of 65, gave a net moment to 25 of the 51 antiferromagnets, and gave moments to all 6 that have no magnetic order. Its competing phases and elements may have used any of our builds. Put on one zero, their energies agreed within 0.13 meV per atom in nine of ten, but about one magnetic run in fifty ended in another state."}, "notes": ["The moments are spins alone, and a site's is that within a sphere whose radius is about 0.4 of its atom's shortest bond.", "r²SCAN can make the volume of a compound of divalent Eu 5% too small.", "r²SCAN puts europium's filled 4f states too high, so the real gap may be much wider than r²SCAN's."], "caution": "Some of these results are doubtful; see the notes after them.", "structure": {"cell": {"a": 4.941, "c": 35.106}, "sites": [["Ba", "2a", 0, 0, 0], ["Sr", "4e", 0, 0, 0.2006], ["Eu", "4e", 0, 0, 0.3975], ["Cl", "4d", 0, 0.5, 0.25], ["Cl", "8g", 0, 0.5, 0.0539], ["Cl", "8g", 0, 0.5, 0.1513]], "relaxed_in": "r²SCAN+rVV10", "starting_structure": "a calculated one, made by putting other elements into a structure from the Materials Project or the Crystallography Open Database and relaxing it with the learned potential PET-OMat"}, "values": {"magnetic_order": "ferromagnetic", "kind_of_order_is_decided_in_this_method": false, "net_moment_μB_per_formula_unit": 14.0, "magnetisation_T": 0.38, "site_moments_μB": {"Eu": 6.9}, "list_of_orders": [{"order": "parallel spins", "energy_meV_per_magnetic_atom": 0}, {"order": "spins opposed in none of the Eu–Eu pairs at 4.94 Å, none at 7.20 Å and all at 10.93 Å", "energy_meV_per_magnetic_atom": 0.0}, {"order": "spins opposed in none of the Eu–Eu pairs at 4.94 Å, all at 7.20 Å and all at 10.93 Å", "energy_meV_per_magnetic_atom": 0.0}, {"order": "spins opposed in none of the Eu–Eu pairs at 4.94 Å, all at 7.20 Å and none at 10.93 Å", "energy_meV_per_magnetic_atom": 0.0}, {"order": "spins opposed in all of the Eu–Eu pairs at 4.94 Å, none at 7.20 Å and half at 10.93 Å", "energy_meV_per_magnetic_atom": 1.2}]}, "ground_state": {"method": "r²SCAN+rVV10", "program": "dft", "energy_above_hull_meV_per_atom": 23}, "notes_on_the_results": {"notes": ["By their coarse meshes of k-points, the list's energies can be several meV off.", "The magnetic order is undecided, since the lowest states are too close to rank with confidence. One of them has opposed spins and no net moment, and the values are for another.", "This is the lowest state found from eight collinear starts. The list's distances and energies, per Eu, are from rougher runs with fewer k-points, on the structure relaxed from parallel spins. The gap depends on the order: in r²SCAN+rVV10 and on the same k-points, another state, with opposed spins and no net moment, has a gap that is 0.07 eV wider. The list leaves out further states, from +0.7 up."]}}